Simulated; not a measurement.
{"formula": "CaYAu4", "space_group": "Amm2", "property": "electric field gradients and quadrupole couplings", "method": {"name": "r²SCAN", "program": "dft", "known_error": "These runs use's own PAW data, which differ from the ground state's."}, "notes": ["The gradients are for atoms at rest. Vzz is the tensor's principal value of largest size. A coupling is the size of eQVzz/h, for the isotope's tabulated quadrupole moment Q (Stone, IAEA, INDC(NDS)-0833, 2021). A site's number counts its element's sites in the structure's order.", "Spin–orbit coupling is left out, which can move the gradients at and beside Au. In our tests it moved some heavy elements' by next to nothing, and Bi's in Bi₂Se₃ by over half."], "caution": "Some of these results are doubtful; see the notes after them.", "values": {"sites": {"Ca": {"Vzz_1e21_V_per_m2": 0.67, "asymmetry": 0.02, "isotope": "43Ca", "quadrupole_coupling_size_MHz": 0.657, "highest_NQR_line_MHz": 0.141}, "Y": {"Vzz_1e21_V_per_m2": 1.08, "asymmetry": 0.91}, "Au1": {"Vzz_1e21_V_per_m2": -5.74, "asymmetry": 0.18, "Vzz_axis": "along b", "isotope": "197Au", "quadrupole_coupling_size_MHz": 75.9, "highest_NQR_line_MHz": 38.2}, "Au2": {"Vzz_1e21_V_per_m2": 5.23, "asymmetry": 0.71, "Vzz_axis": "along b", "isotope": "197Au", "quadrupole_coupling_size_MHz": 69.2, "highest_NQR_line_MHz": 37.4}, "Au3": {"Vzz_1e21_V_per_m2": 6.89, "asymmetry": 0.8, "Vzz_axis": "along b", "isotope": "197Au", "quadrupole_coupling_size_MHz": 91.1, "highest_NQR_line_MHz": 50.1}, "Au4": {"Vzz_1e21_V_per_m2": -5.16, "asymmetry": 0.57, "Vzz_axis": "along b", "isotope": "197Au", "quadrupole_coupling_size_MHz": 68.3, "highest_NQR_line_MHz": 36.0}}}, "structure": {"cell": {"a": 4.821, "b": 3.803, "c": 14.036}, "sites": [["Ca", "2a", 0, 0, 0], ["Y", "2b", 0.5, 0, 0.2103], ["Au", "2a", 0, 0, 0.3305], ["Au", "2a", 0, 0, 0.6695], ["Au", "2b", 0.5, 0, 0.5419], ["Au", "2b", 0.5, 0, 0.8759]], "relaxed_in": "r²SCAN", "starting_structure": "a calculated one from the Alexandria database"}, "ground_state": {"method": "r²SCAN", "program": "dft", "energy_above_hull_meV_per_atom": 109, "magnetic_order": "none"}, "notes_on_the_results": {"notes": ["At Au2, a coarser mesh of k-points changes the gradient by 7%.", "By Löwdin's projections in the DFT code, Au1's d orbitals hold 9.70 electrons, and dxy + dx²−y² − (dxz + dyz)/2 − dz² is −0.04, with z along the axis of Vzz; Au2's d orbitals hold 9.69 electrons, and dxy + dx²−y² − (dxz + dyz)/2 − dz² is 0.00, with z along the axis of Vzz; Au3's d orbitals hold 9.69 electrons, and dxy + dx²−y² − (dxz + dyz)/2 − dz² is +0.01, with z along the axis of Vzz. These counts move charge from anions to cations, so they compare only between sites with like neighbours, and to about 0.03 electron. A positive imbalance makes Vzz more positive, but uneven p orbitals, which aren't counted, often outweigh it.", "The gradient at Au1, Au2, Au3 and Au4 is less sure than the known error says. Those of linear gold(I) were 11 to 38% too small, and those of square-planar gold(III) up to 1.9 mm/s off, most of all where the measured one is near zero.", "At Ca and Y, a coarser mesh of k-points may change the gradient by up to a quarter, or by 0.04 × 10²¹ V/m² where it is small.", "Where the asymmetry is near 1, Vzz's sign and axis say little."]}, "run_times": {"this_property": ["r²SCAN single point with electric field gradients (6 atoms, 3,240 k-points): 3.5 min on 4 vCPUs (Intel Xeon).", "r²SCAN single point with electric field gradients on a coarser k-mesh as a check (6 atoms, 1,512 k-points): 1.8 min on 4 vCPUs (Intel Xeon).", "r²SCAN single point (6 atoms, 756 k-points): 23 s on 4 vCPUs (AMD EPYC).", "Together these used 23 vCPU-minutes."]}}